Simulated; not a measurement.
{"formula": "C16H21AlClN", "space_group": "P-1", "property": "effective masses", "method": {"name": "r²SCAN+rVV10 without spin–orbit coupling or phonons, as the bare bands' conductivity masses, averaged over each edge's carriers at 300 K", "program": "The DFT code and BoltzTraP2 26.3.1"}, "notes": ["A carrier's mass is the harmonic mean over directions.", "The distance to the next band is the least at one k-point, among the states within 0.1 eV of the edge.", "A density-of-states mass gives the effective density of states at 300 K, and can lie under the conductivity mass where a band isn't parabolic.", "Coordinates of k are in the reciprocal axes of the conventional cell.", "The remaining notes are on the crystal's structure and ground state.", "In a crystal of molecules, the gap in r²SCAN+rVV10 was typically 35 to 45% narrower than by G₀W₀ in our tests."], "structure": {"cell": {"a": 9.607, "b": 9.367, "c": 9.821, "alpha": 92.72, "beta": 113.38, "gamma": 108.58}, "sites": [["N", "2i", 0.2238, 0.2819, 0.3772], ["H", "2i", 0.0108, 0.1877, 0.1701], ["H", "2i", 0.051, 0.3839, 0.9447], ["H", "2i", 0.0352, 0.0649, 0.3008], ["H", "2i", 0.093, 0.2826, 0.505], ["H", "2i", 0.1668, 0.5454, 0.2394], ["H", "2i", 0.1217, 0.8653, 0.2514], ["H", "2i", 0.1734, 0.7307, 0.6095], ["H", "2i", 0.17, -0.0399, 0.5182], ["H", "2i", 0.2401, 0.4613, 0.5238], ["H", "2i", 0.2437, 0.2741, 0.0765], ["H", "2i", 0.1855, 0.1046, 0.6514], ["H", "2i", 0.2492, 0.752, 0.1221], ["H", "2i", 0.2865, 0.3606, 0.3327], ["H", "2i", 0.3303, 0.4826, 0.9586], ["H", "2i", 0.333, 0.0193, 0.6996], ["H", "2i", 0.3689, 0.1613, 0.9468], ["H", "2i", 0.371, 0.8987, 0.9695], ["H", "2i", 0.3895, 0.6561, 0.7903], ["H", "2i", 0.3433, 0.8021, 0.4359], ["H", "2i", 0.415, 0.7039, 0.5809], ["H", "2i", 0.4987, 0.9062, 0.6153], ["Al", "2i", 0.3895, 0.2197, 0.5397], ["C", "2i", 0.0115, 0.4026, 0.3279], ["C", "2i", 0.0446, 0.5007, 0.2328], ["C", "2i", 0.0781, 0.4588, 0.8705], ["C", "2i", 0.0996, 0.1481, 0.2515], ["C", "2i", 0.1432, 0.3596, 0.4421], ["C", "2i", 0.1458, 0.6538, 0.6823], ["C", "2i", 0.1758, 0.0777, 0.1741], ["C", "2i", 0.1767, 0.9304, 0.1853], ["C", "2i", 0.2345, 0.5141, 0.8785], ["C", "2i", 0.2454, 0.1598, 0.0874], ["C", "2i", 0.2478, 0.8665, 0.1127], ["C", "2i", 0.268, 0.6121, 0.7844], ["C", "2i", 0.2562, 0.061, 0.6079], ["C", "2i", 0.3163, 0.0966, 0.0147], ["C", "2i", 0.318, 0.9497, 0.0277], ["C", "2i", 0.4531, 0.8023, 0.5307], ["Cl", "2i", 0.4777, 0.5665, 0.2834]], "relaxed_in": "r²SCAN+rVV10", "starting_structure": "a measured one from the Crystallography Open Database"}, "values": {"electron_mass_mₑ": 5.2, "electron_masses_by_direction_mₑ": {"at 8° from [10−1]": 4.1, "at 14° from the normal to the ac plane": 5.0, "at 14° from [101]": 7.8}, "electron_density_of_states_mass_mₑ": 4.6, "effective_density_of_conduction_states_at_300_K_per_cm3": 2.5e+20, "conduction_bottom_at": "zone-boundary point k = (0.5, 0, −0.5)", "distance_to_the_next_conduction_band_eV": 0.01, "hole_mass_mₑ": 6.2, "hole_masses_by_direction_mₑ": {"at 17° from c": 3.3, "at 18° from the normal to the bc plane": 8.2, "at 14° from the normal to the ac plane": 17}, "hole_density_of_states_mass_mₑ": 4.6, "effective_density_of_valence_states_at_300_K_per_cm3": 2.5e+20, "valence_top_at": "Γ", "distance_to_the_next_valence_band_eV": 0.04}, "ground_state": {"method": "r²SCAN+rVV10", "program": "dft", "energy_above_hull_meV_per_atom": 152, "magnetic_order": "none"}, "notes_on_the_results": {"notes": ["The remaining notes are on the crystal's structure and ground state.", "Its volume ends 8% smaller than in the measured structure from which it began. The calculation leaves out thermal and zero-point expansion."], "on_the_method": {"known_error": "We have no test on crystals of molecules or on bands as narrow as its electrons' and holes', whose masses depend strongly on the functional, and whose real carriers often hop as small polarons."}}, "run_times": {"this_property": ["r²SCAN+rVV10 single point with band energies, 5 runs (80 atoms, 18 k-points): from 37 s (bands at 296 k-points) to 1.9 min (bands at 320 k-points) on 16 vCPUs, summing to 5.7 min.", "BoltzTraP2, band interpolation and Boltzmann transport (80 atoms, 12 bands, 377 irreducible k-points): 6 s on 4 vCPUs (AMD EPYC).", "Together these used 92 vCPU-minutes."]}}